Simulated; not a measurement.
{"formula": "CoRhSb2", "space_group": "Pmma", "property": "relaxed structure and formation energy", "method": {"name": "r²SCAN", "program": "dft", "known_error": "On magnetic metals in our tests, it missed measured formation enthalpies by 0.08 eV per atom and volumes by 2% on average. Its competing phases and elements may have used any of our builds. Put on one zero, their energies agreed within 0.13 meV per atom in nine of ten, but about one magnetic run in fifty ended in another state."}, "notes": ["A learned potential took the relaxation's first steps, and DFT finished it. No distortion of lower symmetry was looked for, except any that an order of spins or orbitals brings, so the crystal may be unstable against one.", "The values with spin–orbit coupling rest on a further run, with no atom moved and the spins started along c. All the others leave it out.", "The hull is built from a list of measured and predicted phases of these elements, in the same method. Most of those were relaxed by a learned potential and then loosely by DFT, which in a few left the potential's cell as it was.", "In our tests the cohesive energies of 22 transition metals missed by 0.4 eV per atom on average, and a compound carries its elements' errors in proportion.", "The states at the Fermi level are averaged over about 0.1 eV.", "A label such as Sb1 counts that element's sites, in the structure's order.", "Our list of phases has no other structure of this formula, so none was compared.", "r²SCAN puts the magnetic metals Cr, Fe and Co too low in energy beside many of their compounds, so one that has been made can seem unstable, most of all where that element is among its competing phases. In our tests, the formation energies of CoSb, Co₂P, Zr₂Co, HfCo₂, FeGe, FeSi and Cr₃Si lay about 0.1 to 0.2 eV per atom above measured ones, but those of Pt's alloys with Cr or Fe (CrPt₃, FePt, FePt₃ and Fe₃Pt) lay about as far below.", "r²SCAN can give a metal moments that are too large, or that the real one lacks, and can choose the wrong order."], "values": {"formation_energy_eV_per_atom": -0.253, "energy_above_hull_meV_per_atom": 126, "cohesive_energy_eV_per_atom": 4.07, "band_gap_eV": 0.0, "states_at_fermi_level_per_eV_per_atom": 0.46, "unenhanced_sommerfeld_coefficient_mJ_per_K2_per_mol_of_atoms": 1.1, "density_g_per_cm3": 9.3, "volume_Å3_per_atom": 18.1, "magnetic_order": "antiferromagnetic", "kind_of_order_is_decided_in_this_method": true, "net_moment_μB_per_formula_unit": 0.0, "formation_energy_with_spin_orbit_eV_per_atom": -0.247, "band_gap_with_spin_orbit_eV": 0.0, "states_at_fermi_level_with_spin_orbit_per_eV_per_atom": 0.47, "dimensions_of_bonding": 3, "is_polar": false, "nearest_neighbours_Å": {"Co–Sb": 2.58, "Rh–Sb": 2.67}, "neighbours": {"Co": "6 Sb (2 at 2.58 and 4 at 2.61 Å) and 2 Co at 2.71 Å", "Rh": "6 Sb (4 at 2.67 and 2 at 2.70 Å) and 2 Rh at 2.71 Å", "Sb1": "2 Co at 2.58 Å and 4 Rh at 2.67 Å", "Sb2": "4 Co at 2.61 Å and 2 Rh at 2.70 Å"}, "shortest_distances_of_other_pairs_Å": {"Sb–Sb": 3.45, "Co–Rh": 3.93}, "lowest_mixture_of_other_formulas": [{"formula": "RhSb2", "space_group": "P2_1/c", "share_of_atoms": 0.75, "formation_energy_eV_per_atom": -0.505, "structure_is_from": "the Materials Project"}, {"formula": "Co", "share_of_atoms": 0.25}], "energy_above_that_mixture_meV_per_atom": 126}, "structure": {"cell": {"a": 5.419, "b": 3.924, "c": 6.809}, "sites": [["Co", "2a", 0, 0, 0], ["Rh", "2d", 0, 0.5, 0.5], ["Sb", "2e", 0.25, 0, 0.3227], ["Sb", "2f", 0.25, 0.5, 0.8426]], "relaxed_in": "r²SCAN", "before_relaxation": {"source": "a calculated one from the Open Quantum Materials Database", "space_group": "Pmc2_1", "cell": {"a": 3.931, "b": 6.797, "c": 5.443}, "sites": [["Co", "2a", 0, 0.003, 0], ["Rh", "2b", 0.5, 0.4957, 0.0024], ["Sb", "2a", 0, 0.3212, 0.2561], ["Sb", "2b", 0.5, 0.1536, 0.747]]}}, "notes_on_the_results": {"notes": ["The crystal's relaxation began in space group Pmc2_1 with 8 atoms in the primitive cell, and ended within 0.03 Å of the higher symmetry of space group Pmma.", "The formation energy is relative to ferromagnetic fcc Co (lower in r²SCAN than its usual form), fcc Rh and rhombohedral Sb."]}, "run_times": {"relaxation_and_ground_state": ["The learned potential PET-OMat, first guess at the structure, which DFT may not use (8 atoms): 9 s on 4 vCPUs (AMD EPYC).", "r²SCAN single point, 8 runs (8 atoms): from 15 s (320 k-points, light settings) to 32 s (280 k-points, spin-polarised, light settings) on 4 vCPUs (AMD EPYC), summing to 2.6 min.", "r²SCAN single point, 11 runs (spin-polarised, light settings): from 16 s (8 atoms, 280 k-points) to 97 s (16 atoms, 162 k-points) on 16 vCPUs, summing to 7.0 min.", "r²SCAN relaxation, 8 runs: from 26 s (8 atoms, 640 k-points, 5 steps) to 1.8 min (16 atoms, 175 k-points, spin-polarised, 6 steps) on 16 vCPUs (AMD EPYC), summing to 6.0 min.", "r²SCAN single point with band energies (16 atoms, 320 k-points, bands at 137 k-points, spin-polarised): 2.0 min on 16 vCPUs (AMD EPYC).", "r²SCAN single point with density of states (16 atoms, 90 k-points, 720-point k-mesh for the density of states, spin-polarised): 33 s on 16 vCPUs (AMD EPYC).", "r²SCAN+SOC single point with density of states (16 atoms, 90 k-points, 720-point k-mesh for the density of states): 97 s on 16 vCPUs (AMD EPYC).", "Together these used 4.7 vCPU-hours."]}}